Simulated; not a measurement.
{"formula": "Ge2Sb2Te5", "space_group": "P-3m1", "property": "surface energy and work function", "of": {"face": "(0 1 -1 1)", "termination": "Te, with Ge at 0.43 Å beneath it as cut"}, "method": {"name": "r²SCAN+rVV10 on a slab", "program": "dft", "known_error": "In our r²SCAN tests, work functions were 0.2 eV too low on average and up to 0.7 (37 faces of 16 crystals), and five elements' mean surface energies within 21% of measurement; compounds' are untested."}, "notes": ["The surface stress is rough: in our test on one face of a metal, it went from 0.8 to 1.9 N/m with the mesh and the thickness.", "Layers, chains or molecules can stay where the learned potential left them, with forces under the limit, so the outer atoms' moves are unsure.", "The cut breaks 7.9 Ge–Te (2.81 to 3.25 Å) and 5.3 Sb–Te (2.99 to 3.16 Å) bonds per nm², for the two new faces together.", "The slab is bare and stoichiometric. A learned potential (PET-OMat) chose its cut and starting positions, from which r²SCAN+rVV10 relaxed it, with its middle held. A reconstruction may have been missed, and no other thickness was tried.", "The values leave out spin–orbit coupling."], "caution": "The crystal's structure or ground state is in some doubt; see the notes after the results.", "values": {"surface_energy_J_per_m2": 0.43, "work_function_eV": 4.62, "tensile_surface_stress_averaged_over_directions_N_per_m": 0.6, "outer_atoms_move_out_from_slab_middle_A": {"Te": -0.04}}, "measured": ["Measured on Ge2Sb2Te5 (metastable rock salt, Fm-3m): work function 5.1 eV (film, (111) face, laser photoemission)."], "structure": {"cell": {"a": 4.212, "c": 17.708}, "sites": [["Ge", "2c", 0, 0, 0.3343], ["Sb", "2d", "1/3", "2/3", 0.1138], ["Te", "1a", 0, 0, 0], ["Te", "2d", "1/3", "2/3", 0.4136], ["Te", "2d", "1/3", "2/3", 0.7877]], "relaxed_in": "r²SCAN+rVV10", "starting_structure": "a calculated one from the Materials Project", "slab": {"atoms": 27, "thickness_A": 10.7, "surface_cell": {"a": 4.21, "b": 18.2, "gamma": 96.6}}}, "ground_state": {"method": "r²SCAN+rVV10", "program": "dft", "energy_above_hull_meV_per_atom": 29, "magnetic_order": "none"}, "notes_on_the_results": {"notes": ["Another cut of this face gives 0.46 J/m².", "The remaining notes are on the crystal's structure and ground state.", "Another structure of this formula, one from the Materials Project in space group P-3m1 too but with its atoms arranged differently, lies 5 meV per atom below the crystal.", "The ground state's bands, in r²SCAN+rVV10, touch or overlap only slightly, and that functional can close a real gap.", "Spin–orbit coupling takes the ground state's density of states at the Fermi level from 0.06 to 0.03 per eV per atom."]}, "run_times": {"this_property": ["The learned potential PET-OMat, first guess at the structure, which DFT may not use (9 atoms): 14 s on 4 vCPUs (AMD EPYC).", "The learned potential PET-OMat, screening and relaxations of candidate slabs, 3 runs (at most 112 atoms): from 52 s (1 face) to 4.6 min (14 faces) on 16 vCPUs, summing to 6.5 min.", "r²SCAN+rVV10 relaxation in a fixed cell, 5 runs (cell with vacuum): from 14 s (9 atoms, 81 k-points, 3 steps) to 58 min (54 atoms, 15 k-points, 14 steps) on 16 vCPUs (AMD EPYC), summing to 94 min.", "r²SCAN+rVV10 single point (9 atoms, 169 k-points, cell with vacuum): 16 s on 4 vCPUs (AMD EPYC).", "r²SCAN+rVV10 single point, 8 runs: from 13 s (9 atoms, 676 k-points) to 7.0 min (54 atoms, 21 k-points, cell with vacuum) on 16 vCPUs, summing to 17 min.", "r²SCAN+rVV10 single point (54 atoms, 28 k-points, cell with vacuum): 2.2 min on 32 vCPUs (AMD EPYC).", "r²SCAN+rVV10 single point with band energies (9 atoms, 169 k-points, bands at 16 k-points, cell with vacuum): 8 s on 16 vCPUs (AMD EPYC).", "Together these used 33 vCPU-hours.", "These runs were for 5 cuts of its faces together."]}}